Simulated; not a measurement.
{"material": "amorphous Ge₄₃Sb₂₃Te₃₄", "family": "infrared chalcogenide glasses", "design": {"base": "Ge", "second": "Te", "second_percent": 34, "third": "Sb", "third_percent": 23, "fourth": null, "fourth_percent": 0}, "nominal_atomic_percent": {"Ge": 43.0, "Sb": 23.0, "Te": 34.0}, "method": "A learned potential (a NEP) cooled 6 melts of about 100 atoms (starting temperature 1200 K) at 0.7 K/ps, under 0.3 GPa, and another, PET-MAD, annealed them. r²SCAN+rVV10 then relaxed each glass's atoms and volume at 0 K. The melts were cooled under a load, which was chosen to bring six trial glasses near their measured densities. So fast a quench leaves more disorder than a real glass has, and the composition may really crystallise or unmix. The cells were relaxed in r²SCAN+rVV10 at one k-point, without spin, first by VASP and then more tightly by our DFT code, which moved a cell's atoms by up to 0.76 Å. The density, the neighbours, the spectrum and HSE06's levels are our DFT code's, of the cells as it left them. The moduli, the formation energy and any dielectric constant are VASP's, of the cells as VASP had left them. A cell counts as relaxed if no force is over 0.15 eV/Å. A learned potential proposes how the ions follow a strain or a field, and directions in which it slides are pinned. That can leave one cell's modulus a fifth too high. The moduli are Voigt's averages, an upper bound. Neighbours are counted within 0.4 Å of the sum of their covalent radii but not across four-membered rings, and their means are over the atoms. The mean bond length averages each kind of bond's median. The formation energy is from the elements' crystals and molecules, whose runs had their own cutoff and k-meshes, with no correction. The electrons' responses are plain r²SCAN's. The spectrum is our DFT code's, of independent electrons on a 2×2×2 mesh, with the empty bands raised by HSE06's shift. Tauc's line is fitted where α is 100,000 to 400,000 per cm. The index is at 1550 nm, from that spectrum alone. The index leaves out the defects' absorption, below the Tauc gap or under 0.25 eV in r²SCAN. A nearly gapless cell's index can be a fifth from the others'. The gap between a cell's HSE06 levels is left out where its gap at Γ in r²SCAN+rVV10 is under 0.25 eV, as such a cell may have a lower state with spin. In plain r²SCAN the mean gap of the cells whose HSE06 gaps are given is 0.38 eV at Γ, but 0.09 eV on the spectrum's mesh, so a gap at Γ can overstate a cell's band gap.", "check_against_measurements": {"summary": "Against measurements on chalcogenide films and glasses, this method's mean error, and its root-mean-square error in a change, were: density 3% low and 4% (32 cases, and 1 with no value); Young's modulus 14% low and 20% (32 cases); index 7% high and 11% (18 cases); dielectric constant κ 4% high and 24% (8 cases, and 2 with no value); Tauc gap 22% low and 29% (27 cases). Over amorphous materials of all sorts, they were 1% high and 2% for 50 bond lengths, and 1% high and 13% for 53 coordination numbers. Between like materials the Tauc gap did no better than predicting no change. There were too few cases to judge dielectric constant κ. No formation energy or thermal conductivity was compared. The check didn't have our DFT code's relaxation, spectra and levels, so the errors with those are untested.", "properties": {"density": {"bar": "met", "least_change_taken_as_resolved": "10%"}, "Young's modulus": {"bar": "missed, with an error in a change of 20%, against a bar of 13% and 44% for predicting no change", "least_change_taken_as_resolved": "22%"}, "refractive index": {"bar": "missed, with an error in a change of 11%, against a bar of 3.5% and 22% for predicting no change", "least_change_taken_as_resolved": "13%"}, "mean bond length": {"bar": "missed, with an error in a change of 2.7% among films, against a bar of 2% and 22% for predicting no change", "least_change_taken_as_resolved": "4%"}, "mean coordination number": {"bar": "missed, with an error in a change of 13% (15% among films), against a bar of 10% and 69% for predicting no change", "least_change_taken_as_resolved": "17%"}}, "failed": {"Tauc gap, between like materials": "an error in a change of 29%, against a bar of 9% and 24% for predicting no change"}}, "density_g_per_cm3": {"mean": 5.694, "standard_error": 0.025, "cells": 6}, "youngs_modulus_gpa": null, "refractive_index": {"mean": 5.205, "standard_error": 0.056, "cells": 6}, "tauc_gap_ev": {"mean": 0.237, "standard_error": 0.016, "cells": 6}, "mean_coordination": {"mean": 3.167, "standard_error": 0.032, "cells": 6}, "mean_bond_length_angstrom": {"mean": 2.68, "standard_error": 0.009, "cells": 6}, "formation_energy_ev_per_atom": {"mean": 0.089, "standard_error": 0.004, "cells": 6}, "reuss_lower_bound_on_youngs_modulus_gpa": null, "neighbours": {"Ge": {"Ge": {"number": 1.69, "median_distance_angstrom": 2.5}, "Sb": {"number": 0.818, "median_distance_angstrom": 2.704}, "Te": {"number": 1.349, "median_distance_angstrom": 2.67}}, "Sb": {"Ge": {"number": 1.529, "median_distance_angstrom": 2.704}, "Sb": {"number": 0.841, "median_distance_angstrom": 2.922}, "Te": {"number": 0.833, "median_distance_angstrom": 2.887}}, "Te": {"Ge": {"number": 1.706, "median_distance_angstrom": 2.67}, "Sb": {"number": 0.564, "median_distance_angstrom": 2.887}}}, "spectrum": {"note": "Near and below the gap it includes the defect states that so fast a quench leaves. There one cell's transition can dominate, and so coarse a mesh can exaggerate it.", "photon_energy_ev": [0.2, 0.7, 1.2, 1.7, 2.2, 2.7, 3.2], "epsilon_2": [0.0, 13.364, 16.295, 17.647, 18.88, 19.482, 18.789]}, "each_cells_hse06_gap_between_levels_at_gamma_ev": [null, 0.364, 0.552, null, 0.626, 0.567], "hse06_shift_of_the_spectrum_ev": 0.215, "each_cells_refractive_index": [5.092, 5.233, 5.374, 5.136, 5.358, 5.045], "notes_on_the_results": {"why_null": "Values of youngs_modulus_gpa and reuss_lower_bound_on_youngs_modulus_gpa that aren't known to be sound are left out.", "remarks": ["Cell 1 gave no response to a field. As VASP had left it, its gap in r²SCAN is under 0.25 eV, which is too narrow for a finite field.", "Cell 2 gave no response to a field. As VASP had left it, its gap in r²SCAN is under 0.25 eV, which is too narrow for a finite field.", "Cell 3 gave no response to a field. As VASP had left it, its gap in r²SCAN is under 0.25 eV, which is too narrow for a finite field.", "Cell 4 gave no response to a field. As VASP had left it, its gap in r²SCAN is under 0.25 eV, which is too narrow for a finite field.", "HSE06's highest filled and lowest empty levels at Γ may be a defect's.", "HSE06's shift is how much further apart it puts the six levels on each side of the gap, on average, than r²SCAN does.", "Tauc's line is fitted to the cells' mean r²SCAN spectrum of independent electrons, raised by HSE06's shift, where α is 100,000 to 400,000 cm⁻¹.", "The cells that have a spectrum have a mean density of 5.694 g/cm³.", "These cells' mean spectrum absorbs at the index's wavelength (α is about 100,000 cm⁻¹), so that figure is the real part."]}, "run_times": ["melt and quench on a learned NEP in LAMMPS, and an anneal on PET-MAD-S 1.6, 6 runs (97 to 103 atoms): 723 to 1,480 s each on 4 vCPUs (AMD EPYC, Intel Xeon).", "r²SCAN+rVV10 relaxation in our DFT code, 6 runs (97 to 103 atoms): 48 to 173 s each on 8 vCPUs (AMD EPYC).", "r²SCAN optical spectrum and HSE06 levels in our DFT code, 6 runs (97 to 103 atoms): 101 to 206 s each on 16 vCPUs (AMD EPYC, Intel Xeon)."]}